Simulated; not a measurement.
{"formula": "LaYRuCu", "space_group": "F-43m", "property": "Mössbauer parameters", "of": {"nucleus": "99Ru"}, "method": {"name": "r²SCAN", "program": "dft", "known_error": "In our tests its isomer shifts missed 11 measured ones by 0.06 mm/s on average, of a range of 1.9."}, "notes": ["The parameters are for atoms at rest. Velocities are for the γ ray of 89.4 keV.", "The isomer shift is against Ru metal, from the density at the nucleus by a straight line that is fitted to the measured shifts of 11 sites. Four of those are complex ions, which we calculated in salts of our own choice."], "structure": {"cell": {"a": 7.016}, "sites": [["La", "4a", 0, 0, 0], ["Y", "4b", 0.5, 0.5, 0.5], ["Ru", "4c", 0.25, 0.25, 0.25], ["Cu", "4d", 0.75, 0.75, 0.75]], "relaxed_in": "r²SCAN", "starting_structure": "a calculated one from the Alexandria database"}, "values": {"sites": {"Ru": {"isomer_shift_mm_per_s": 0.13, "quadrupole_coupling_mm_per_s": 0}}}, "ground_state": {"method": "r²SCAN", "program": "dft", "energy_above_hull_meV_per_atom": 94, "magnetic_order": "none"}, "notes_on_the_results": {"notes": ["By Löwdin's projections, Ru's d orbitals hold 7.56 electrons. These counts move charge from anions to cations, so they compare only between sites with like neighbours, and to about 0.03 electron."]}, "run_times": {"this_property": ["r²SCAN single point with electric field gradients, 2 runs (4 atoms): 20 s (17×17×17 k-mesh) and 41 s (23×23×23 k-mesh) on 4 vCPUs (AMD EPYC).", "r²SCAN single point (4 atoms, 14×14×14 k-mesh): 16 s on 4 vCPUs (AMD EPYC).", "Together these used 5.1 vCPU-minutes."]}}